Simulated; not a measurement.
{"formula": "SrCa3O4", "space_group": "Pm-3m", "property": "point defect", "of": {"defect": "Ca on Sr's site"}, "method": {"name": "r²SCAN supercell at one k-point, searched from several starting structures in PBEsol, corrected for its size, and set against HSE06's band edges", "program": "VASP 6.6.1, with our DFT code for the band edges and the permittivity, and pydefect 0.10.1 for the correction"}, "notes": ["O₂ is taken as no richer than at 1000 K and 1 bar, and all else is at 0 K.", "An electron that might trap itself beside it wasn't sought. Only the nearest neighbours are listed, so longer bonds may be left out. HSE06 often makes so wide a gap too narrow, by a few tenths of an eV or, in the widest, by over 2 eV, so levels may lie further from one edge or both than is given, and one just inside the true gap may be missed. The edges' error also passes into the formation energies of charged states, and of those with a shallow or localised carrier.", "The remaining notes are on the crystal's structure and ground state.", "The gap in r²SCAN is typically 20 to 30% too narrow, by our tests."], "caution": "Some of these results are doubtful; see the notes after them.", "values": {"host_band_gap_eV": 5.03, "stable_charges": [0], "transition_levels": [], "formation_energy_with_fermi_level_at_valence_band_top_eV": {"0": -0.4}, "formation_energy_with_fermi_level_in_mid_gap_eV": -0.4, "growth_for_these_energies": {"favours_the_defect": "most", "chemical_potentials_from_elements_at_0_K_eV": {"Ca": -0.49, "Sr": 0.0}, "in_equilibrium_with": ["the phases into which the crystal would decompose, in its place", "solid CaO from the Materials Project", "solid SrO from the Materials Project"]}}, "structure": {"cell": {"a": 4.901}, "sites": [["Sr", "1a", 0, 0, 0], ["Ca", "3c", 0, 0.5, 0.5], ["O", "1b", 0.5, 0.5, 0.5], ["O", "3d", 0.5, 0, 0]], "relaxed_in": "r²SCAN", "starting_structure": "a calculated one from the Materials Project"}, "ground_state": {"method": "r²SCAN", "program": "our DFT code", "energy_above_hull_meV_per_atom": 45, "magnetic_order": "none"}, "notes_on_the_results": {"notes": ["Its formation energy is below zero at every Fermi level, so either the crystal takes up this defect in bulk, or a competing phase that would limit it isn't listed.", "Charges from +2 to −2 were calculated, in a supercell of 64 atoms whose images lie 9.8 Å apart. There, at one mean-value k-point, away from Γ, VASP relaxed 16 defect structures with PBEsol, and then, with r²SCAN, the best at each charge that the defect held. A relaxation stops, often at its first step in the second functional, once it is predicted to gain under 4 meV more in the first or 8 meV in the second, and that gain is counted. One that runs out of steps may have up to 50 meV left. The size correction (after Kumagai and Oba) uses a static permittivity of 18.2.", "Aligned by the mean electrostatic potential, HSE06's valence-band top lies 0.77 eV below r²SCAN's, and its conduction-band bottom 0.37 eV above r²SCAN's, whose gap is 3.88 eV with the supercell's settings. Unless it is said below, a deep level stays put while those edges move, so its depth changes by that edge's shift.", "At a charge of 0, it has 6 O at 2.38 Å, where Sr had 6 O at 2.45 Å. At a charge of +1 the defect has the localised hole. 58% of its orbital is on one O, with 17% on another O, 4.8 Å away. The first O's 5 bonds to Ca, of 2.38 to 2.43 Å, lengthen by 0.07 Å, and its bond to Sr, of 2.52 Å, lengthens by 0.02 Å.", "These energies put the crystal 45 meV per atom above its competing phases of other formulas, so it is taken as level with them, which narrows the chemical potentials' range or fixes them.", "The following capture's numbers are only for information, and aren't settled, since the energy of one of its two charges isn't. At a charge of +1 the defect can capture an electron from the conduction-band bottom, which frees 4.81 eV. The atoms then move, by 1.2 amu^½ Å in mass-weighted distance, and give 0.72 eV to phonons, so the emission peaks at 4.09 eV. Of that relaxation, 0.45 eV is the correction for the cell's size, mostly for the ions' polarisation beyond it. The motion and its forces are only those within the cell. By the forces that set off that motion, the phonons' mean energy is 49 meV, and so the Huang–Rhys factor is 15. That makes the band 0.44 eV wide at half its height in the cold, and 0.51 eV at 300 K. The two states' parabolas cross 5.8 eV up, which is the classical barrier to capture without light. Any error in HSE06's gap passes into these energies.", "A hole traps itself beside it by 0.22 eV, and in the perfect crystal by 0.41 eV, so the defect hardly binds it, and the energy and levels at a charge of +1 aren't counted.", "These numbers aren't settled, and are only for information. With the Fermi level at the valence-band top, the formation energy came out at 0.82 eV at a charge of +2 and −0.61 eV at +1. A localised carrier's energy is from an orbital of the distorted cell without it, and moves with its band edge from r²SCAN to HSE06. Counted from the valence-band top, the runs put the level (+1/0) at 0.22 eV."], "on_the_method": {"known_error": "This sort of defect wasn't checked systematically, but donors' levels deeper than 0.1 eV were 0.4 eV from measured ones on average, and anion vacancies' 0.6 eV; formation energies were 0.5 eV off for Schottky and Frenkel pairs, nearly all in halides, and a like calculation of neutral oxygen vacancies was 0.8 eV off."}}, "run_times": {"this_property": ["Our DFT code, r²SCAN single point (8 atoms, 5×5×5 k-mesh): 4 s on 4 vCPUs (Intel Xeon 6975P-C).", "Our DFT code, HSE06 single point (8 atoms, 54 k-points): 6 s on 16 vCPUs (Intel Xeon).", "Our DFT code, r²SCAN single point with band energies (8 atoms, 256 k-points, bands at 4 k-points): 6 s on 4 vCPUs (Intel Xeon 6975P-C).", "Our DFT code, r²SCAN DFPT Γ-point phonons, permittivity and Born charges with their ground state (8 atoms, 5×5×5 k-mesh, further k-points of its own for the field's response): 37 s on 4 vCPUs (Intel Xeon Platinum 8375C).", "pydefect, finite-size charge corrections, 15 runs: 2 to 4 s each on 4 vCPUs (AMD EPYC), summing to 42 s.", "Its runs, timed or not, include those on the perfect crystal, and any on an element, but not those behind its hull of competing phases."]}}